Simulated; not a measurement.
{"formula": "CeNi2Ge2", "space_group": "I4/mmm", "property": "altermagnetism and spin splitting", "method": {"name": "r²SCAN", "program": "dft", "known_error": "Its classing of a given order agreed with a second analysis for all 137 antiferromagnets in our tests, so it is as sure as the calculated order and structure."}, "notes": ["The remaining notes are on the crystal's structure and ground state.", "A real form can lie above another if it is made at high pressure or temperature. DFT can also misrank two forms, as r²SCAN puts rutile above anatase, and hcp Co above bcc.", "r²SCAN leaves the 4f electron of trivalent Ce at the Fermi level, which can make an insulator a metal. A partly filled 4f shell has several states in r²SCAN, and a calculation can end in one that is up to 0.1 eV per atom above the lowest.", "r²SCAN can give a metal moments that are too large, or that the real one lacks, and can choose the wrong order."], "caution": "The crystal's structure or ground state is in some doubt; see the notes after the results.", "structure": {"cell": {"a": 4.151, "c": 9.668}, "sites": [["Ce", "2a", 0, 0, 0], ["Ni", "4d", 0, 0.5, 0.25], ["Ge", "4e", 0, 0, 0.3668]], "relaxed_in": "r²SCAN", "starting_structure": "a calculated one from the Materials Project"}, "values": {"is_altermagnet": false, "largest_spin_moment_within_a_sphere_μB": 0.8}, "ground_state": {"method": "r²SCAN", "program": "dft", "energy_above_hull_meV_per_atom": 18, "magnetic_order": "antiferromagnetic"}, "notes_on_the_results": {"notes": ["In the calculated order, spins are parallel out to 4.15 Å, and opposed in all of the Ce–Ce pairs at 5.66 Å and in none at 5.87 Å. The real crystal's pattern can be another.", "It isn't an altermagnet, since a translation takes one spin's atoms to the other's, which makes the two spins' bands the same at every k-point. None of the orders that were searched is one.", "The remaining notes are on the crystal's structure and ground state.", "The crystal lies 18 meV per atom above another structure of this formula, one built by analogy with a form of CePt₂Ge₂, in space group P4/nmm."]}}